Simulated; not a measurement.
{"what": "the Ti 2p and O 1s XPS lines at a defect", "defect": "a vacancy of N", "place": "in the electrode's outer plane at interface 1", "stack": "amorphous HfO₂ and amorphous SiO₂ between TiN(001) electrodes with 1.7 more O per nm²", "series": ["XPS lines: The electrode's outermost N site at interface 1, in a stack of amorphous HfO₂ and amorphous SiO₂ between TiN(001) electrodes with 1.7 more O per nm², by what takes it", "XPS lines: A vacancy of N, in a stack of amorphous HfO₂ and amorphous SiO₂ between TiN(001) electrodes with 1.7 more O per nm², by its depth"], "model": "The clean cell has 311 atoms and an area of 116 Å², with sides of 10.8 and 10.8 Å. It repeats the electrode and the oxide with no vacuum, so it's a shorted capacitor with two interfaces, whose outer planes of metal are 23.0 Å apart. The amorphous HfO₂ lies at interface 1 and reaches 12.2 Å from it, and the amorphous SiO₂ at interface 2. The electrode is 5 atomic planes of rock-salt TiN(001). It has r²SCAN's lattice. The oxide has 2 O atoms beyond its formula for each interface. So thin a glass lies partly in layers along the electrodes. The clean stack has fields of its own, which a charged defect feels: its bands fall towards the boundary between the oxides from both sides, by about 1.2 eV through the SiO₂. The learned potential PET-MAD melted the oxide and cooled it over 19 ps to its bulk's density, with springs that kept the electrode whole, the silica fully bonded and the layers from mixing. r²SCAN took the lowest of 3 such stacks, tried 56 local disturbances on it (none of the last round lowered it by over 0.06 eV), and relaxed its atoms and period. It is one model, and a real interface has many structures. A barrier comes from a straight line through the oxide's inner potentials, extended towards the metal, though in a glass they can bend. ", "method": "XPS binding energies by ΔSCF in VASP 6.6.1, with plane waves to 420 eV and PAW potentials, in the meta-GGA r²SCAN, the meta-GGA LAK and the GGA PBEsol, each self-consistent. A binding energy is the total energy with one core electron taken from one atom, less the ground state's, with the atoms held. The valence electrons relax about the hole. The hole is spherical and has no spin, and the other core electrons are frozen, so there are no multiplets, spin–orbit splittings, satellites or widths. The structures were relaxed beforehand in our DFT code's r²SCAN. The runs have the one k-point (¼, ¼, 0), 0.2 eV of Gaussian smearing and no spin. The electron goes to the Fermi level, so the cell stays neutral. The hole's periodic images are removed by this study's own model of a Gaussian charge between grounded plates, with the oxide's calculated optical permittivity. The metal's electrons screen the hole, partly on its own atom, whose gain is counted in the bands within about 1 eV of the Fermi level. Holes are made only in the metal and within about 5.5 Å of it, since in so small a cell a further one and its images can pull the oxide's conduction band down to the Fermi level. The defect has the lowest form that a search found near its site, from starts that were built by rule or proposed by learned potentials. It's named as it was built, and its bonds show what it became. Only a few of the added and near atoms have a hole. Most near ones were picked for a bond to an added atom or for the largest change of their potential in our DFT code, so they aren't typical. The Fermi level sets its charge. Its own images are removed by that model too, with the static permittivity and a charge that is fitted to the far atoms' levels. The PAW files are Hf_sv_GW, N, O, Si_GW and Ti_sv. Where mixing didn't settle, a run went on by direct minimisation, and any error from FEXCP is that first try's.", "known_errors": "Against measurements, this study's HSE06 values (r²SCAN's at metals) were off on average by 0.32 eV (28.4%) in 55 shifts of atoms at interfaces or defects (with the right sign in 50 of the 51 of 0.3 eV or more), 0.33 eV (12.1%) in 16 shifts between layers (with the right sign in 16 of the 16 of 0.3 eV or more) and 0.42 eV (42% of a typical shift of 1 eV) in 38 lines counted from another element's or from a metal's Fermi level. Our marks are 25% with nine right signs in ten for each of the first two groups, and 0.5 eV for the third. By those, the first misses. Without GeO₂'s values, whose miss led us to change Ge's PAW file, the first group was 0.29 eV (26.6%) off, and the first misses. 49 more measured values have no calculated one. A measured peak's assignment to a bonding is itself often inferred, and some were measured on another shell, as Ga's and Ge's 3d. Of the shifts in the first two groups, O's 12 were 0.50 eV (32.1%) off. As a test of the frozen core, HSE06's shifts between gas molecules were set against all-electron ΔSCF in PySCF: Ti 2p was, in one shift, 0.29 eV (7%) too large; O 1s was, on average over 15 shifts, 0.02 eV (1%) off. The oxide's binding energies include this model's interface dipole, and are probably too high: against 18 measurements, such stacks' barriers for electrons in our DFT code's HSE06 were 0.8 eV off on average (25%) with oxidised interfaces and 1.3 eV (42%) with stoichiometric ones, mostly too low. In r²SCAN, in two stacks on Ru, a 4 × 4 mesh of k-points lowered the metal's line by 0.12 to 0.13 eV, which can be most of a metal atom's shift, and six of the oxide's by up to 0.06 eV (6% of a shift of 1 eV). In four stacks, twice the area moved eight of the oxide's lines by −0.07 to +0.12 eV. It raised most those whose hole draws part of an electron into the oxide, as happens where the barrier is low. ", "notes": ["The clean stack has fields of its own, which a charged defect feels: its bands fall towards the boundary between the oxides from both sides, by about 1.2 eV through the SiO₂. "], "conventions": "A shift is positive where the binding energy is higher, and counts from a layer's mean line in the clean stack: Ti 2p from that of the electrode and O 1s from that of the amorphous HfO₂. A mean line is that of the layer's regular inner atoms, with their mean initial state and the mean screening of up to three of them. In the oxide they are those 3 to 5.5 Å from the metal, which screens them more than it would a thick film, and so unevenly that this zero is uncertain by a few tenths of an eV. A shift's initial-state part is that of the core's Kohn–Sham level in the ground state, and its final-state part is the rest, which comes from how the hole is screened. Each binding energy is calculated as a difference from the same line in a gas, and put on an absolute scale by the measured Ti 2p₃/₂ at 465.4 eV in TiCl₄ (as given in Kahk, Faraday Discuss., 236, 364, 2022) and O 1s at 539.9 eV in H₂O (as given in Huang, J. Chem. Theory Comput., 20, 7990, 2024). A shift uses no measured value. Bader charges are our DFT code's, in r²SCAN, without the hole. Atoms keep their numbers in the clean stack. A depth counts from the plane that divides two layers, which an interface's own atoms can lie on either side of. Added atoms follow the last. A change is an atom's binding energy with the defect, less its own in the clean stack. Places in Å count from the defect's centre, with z across the layers.", "mean_lines_of_the_clean_stack": [{"line": "Ti 2p", "layer": "electrode", "inner_atoms": 13, "of_which_a_hole_counts_in_the_mean": 1, "shift_eV": "the zero", "Ti 2p₃/₂ binding energy from the Fermi level, eV": {"r²SCAN": 455.13, "LAK": 455.0, "PBEsol": 455.57}, "standard_deviation_of_their_initial_state_shifts_in_PBEsol_eV": 0.04}, {"line": "O 1s", "layer": "amorphous HfO₂", "inner_atoms": 14, "of_which_a_hole_counts_in_the_mean": 3, "shift_eV": "the zero", "O 1s binding energy from the Fermi level, eV": {"r²SCAN": 531.36, "LAK": 531.4, "PBEsol": 531.33}, "standard_deviation_of_their_initial_state_shifts_in_PBEsol_eV": 0.29, "part of the line that is screening by the other layers, in the continuum model, eV": -0.28}, {"line": "O 1s", "layer": "amorphous SiO₂", "inner_atoms": 12, "of_which_a_hole_counts_in_the_mean": 3, "shift_eV": {"r²SCAN": 1.3, "LAK": 1.36, "PBEsol": 1.25}, "O 1s binding energy from the Fermi level, eV": {"r²SCAN": 532.67, "LAK": 532.76, "PBEsol": 532.59}, "standard_deviation_of_their_initial_state_shifts_in_PBEsol_eV": 0.3, "part of the line that is screening by the other layers, in the continuum model, eV": -0.7}], "the_same_atoms_in_the_clean_stack": [{"atom": "Ti123", "place": "in the electrode's outer plane at interface 1", "bonds_angstrom": {"O219": 2.025, "N120": 2.056, "N105": 2.062, "N89": 2.085, "N112": 2.168, "N111": 2.206}, "bader_charge": 1.95, "Ti 2p shift, eV": {"r²SCAN": 0.3, "LAK": 0.33, "PBEsol": 0.23}, "parts_of_PBEsol's_shift_eV": {"initial_state": 0.29, "final_state": -0.06}, "Ti 2p₃/₂ binding energy from the Fermi level, eV": {"r²SCAN": 455.43, "LAK": 455.33, "PBEsol": 455.8}}, {"atom": "O309", "place": "2.1 Å into the amorphous HfO₂ from the electrode's outer plane at interface 1", "bonds_angstrom": {"Hf195": 2.038, "Ti128": 2.087, "Hf174": 2.117}, "bond_angles_degrees": [97, 124, 135], "bader_charge": -1.33, "O 1s shift, eV": {"r²SCAN": -0.82, "LAK": -0.81, "PBEsol": -0.77}, "parts_of_PBEsol's_shift_eV": {"initial_state": -0.46, "final_state": -0.31}, "O 1s binding energy from the Fermi level, eV": {"r²SCAN": 530.54, "LAK": 530.59, "PBEsol": 530.56}, "its_gain_of_electrons_with_the_hole_in_r²SCAN": -0.01}], "with_the_defect": [{"place": "in the electrode's outer plane at interface 1", "atoms_with_a_hole": [{"atom": "Ti123", "which": "2.2 Å from the defect's centre", "place": "in the electrode's outer plane at interface 1", "bonds_angstrom": {"O219": 2.021, "N111": 2.038, "N105": 2.048, "N89": 2.075, "N112": 2.165}, "bader_charge": 1.75, "Ti 2p shift, eV": {"r²SCAN": 0.0, "LAK": 0.04, "PBEsol": -0.07}, "parts_of_PBEsol's_shift_eV": {"initial_state": -0.01, "final_state": -0.06}, "Ti 2p₃/₂ binding energy from the Fermi level, eV": {"r²SCAN": 455.13, "LAK": 455.04, "PBEsol": 455.5}, "change_eV": {"r²SCAN": -0.29, "LAK": -0.29, "PBEsol": -0.3}, "parts_of_PBEsol's_change_eV": {"initial_state": -0.3, "final_state": 0.0}}, {"atom": "O309", "which": "2.8 Å from the defect's centre", "place": "2.1 Å into the amorphous HfO₂ from the electrode's outer plane at interface 1", "bonds_angstrom": {"Hf195": 2.048, "Ti128": 2.059, "Hf174": 2.144}, "bond_angles_degrees": [97, 123, 139], "bader_charge": -1.34, "O 1s shift, eV": {"r²SCAN": -0.71, "LAK": -0.71, "PBEsol": -0.67}, "parts_of_PBEsol's_shift_eV": {"initial_state": -0.31, "final_state": -0.36}, "O 1s binding energy from the Fermi level, eV": {"r²SCAN": 530.65, "LAK": 530.7, "PBEsol": 530.67}, "its_gain_of_electrons_with_the_hole_in_r²SCAN": -0.01, "change_eV": {"r²SCAN": 0.11, "LAK": 0.11, "PBEsol": 0.11}, "parts_of_PBEsol's_change_eV": {"initial_state": 0.15, "final_state": -0.04}}], "near_atoms_angstrom": {"Ti100": [-0.03, -0.01, -2.08], "Ti123": [2.19, 0.39, 0.05], "Ti128": [-2.2, -0.36, 0.14], "Ti124": [-0.48, 2.18, 0.03], "Ti110": [0.46, -2.23, 0.07], "O309": [-1.68, -0.46, 2.13], "N89": [2.05, 0.42, -2.02], "N80": [0.39, -2.07, -2.01], "N98": [-2.08, -0.41, -2.0], "N90": [-0.44, 2.08, -2.02], "O165": [-0.38, 2.08, 2.06], "N105": [2.46, -1.64, 0.04], "N112": [1.61, 2.48, 0.16], "N108": [-1.64, -2.47, 0.14], "O219": [2.1, 0.49, 2.07], "N121": [-2.52, 1.66, 0.07], "O181": [0.36, -2.29, 2.13]}, "PBEsol's initial-state changes of the near atoms' lines, with no hole, eV": {"Ti100 2p": -0.13, "Ti123 2p": -0.3, "Ti128 2p": -0.24, "Ti124 2p": -0.22, "Ti110 2p": -0.26, "O309 1s": 0.15, "N89 1s": 0.0, "N80 1s": 0.04, "N98 1s": 0.06, "N90 1s": 0.03, "O165 1s": 0.11, "N105 1s": -0.01, "N112 1s": 0.09, "N108 1s": 0.07, "O219 1s": 0.14, "N121 1s": -0.01, "O181 1s": 0.11}}], "agreement_of_the_functionals_on_the_changes": {"margin": 0.1, "all methods": {"on_each_atom's_sign": {"agree": 2, "disagree": 0}, "on_each_pair's_order": {"agree": 1, "disagree": 0}}, "LAK against r²SCAN": {"on_each_atom's_sign": {"agree": 2, "disagree": 0}, "on_each_pair's_order": {"agree": 1, "disagree": 0}, "mean_difference": 0.0, "mean_absolute_difference_as_percent_of_the_mean_size": 0.0, "mean_absolute_difference_in_changes_between_atoms_as_percent_of_their_mean_size": 0.0}, "PBEsol against r²SCAN": {"on_each_atom's_sign": {"agree": 2, "disagree": 0}, "on_each_pair's_order": {"agree": 1, "disagree": 0}, "mean_difference": -0.005, "mean_absolute_difference_as_percent_of_the_mean_size": 2.5, "mean_absolute_difference_in_changes_between_atoms_as_percent_of_their_mean_size": 2.5}}, "median minutes for one hole on 32 CPUs, with each functional starting from the last one's orbitals": {"PBEsol": 18.3, "r²SCAN": 11.7, "LAK": 12.8}, "run_times": ["single points of the ground state in VASP, in PBEsol, then r²SCAN, then LAK, 2 runs (310 to 311 atoms): 2,135 to 2,555 s each on 32 vCPUs (AMD EPYC).", "single points with a core hole in VASP, in PBEsol, then r²SCAN, then LAK, 11 runs (310 to 311 atoms): 1,760 to 6,533 s each on 32 vCPUs (AMD EPYC, Intel Xeon)."]}